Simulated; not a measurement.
{"kind": "the pinning of a ferroelectric domain wall by a point defect", "material": "ZnO", "phase": "wurtzite (P6₃mc), whose non-polar parent has flat hexagonal layers. That phase is assumed, and needn't be the stable one, nor switch in practice", "condition": "on its own relaxed lattice", "wall": "180° wall on (21-30), an IDB* with a kink every 2½ cells, whose step moves those kinks", "defect": "Ga in place of Zn, with a charge of +1", "site": "at (0.333, 0.667, 0) of the non-polar parent's cell", "method": "Plane-wave PAW DFT at 0 K, with no applied field and no zero-point energy, in our DFT code, whose builds are named with the runs below. The main method is r²SCAN+rVV10, on whose forces the structures were relaxed. The periodic cell has 216 sites and two walls, and is 29 Å long. Its vectors are held at the clean cell's, midway through a step. The defect repeats every 8.5 Å along the wall, one to 89 Å², and every energy is for that area. A uniform background balances its charge, with no correction. Its images make a charged sheet, whose field can attract a wall that is more polarisable than a domain. One wall was put at 8 places, 1.1 Å apart. At each, the defect began on its own site, wherever the switching had carried that, and its diffusion wasn't searched. Deep in a domain the defect lies 8.8 Å or more from either wall. Each time DFT relaxed it, the learned potential PET-MAD then relaxed 11 shaken copies, and DFT tried the lowest other forms that it found, and those from the wall's other places, if any. A wall's stated distance leaves out any slide or lean of under a fifth of a step. At its lowest place, the host's moves and any empty site count from a clean cell whose wall lies only about there, which can shift them by 0.1 Å or more. A climbing elastic band joins each place to the next. It began on the clean wall's path, and on another too where PET-MAD found a lower one from other orders of the moving rows. The values in r²SCAN, PBEsol, LDA and HSE06 are single points on the main method's structures, stretched to each one's own lattice, which tend to agree better than separate relaxations would. VASP 6.6.1 repeated the main method's points, with its own PAW potentials at 600 eV, and a roughly converged run put another spin state of one structure 2.0 eV higher. Our DFT code's energies are on a shifted 2×2×1 k-mesh, at a cutoff of 540 eV (510 in HSE06). Its search for lower electronic states was on for each of those points, which were closed shells, without spin.", "numerical_checks": "For 55 cases in AlN, GaN and ZnO, a cell of 1.5 or 2 times the area, with longer columns, changed 54 bindings by 0.012 eV on average (7% of their mean size, and 0.15 eV at most, though some under 0.04 eV rose by half or more), and one by 0.22 eV, or 46% (GaN's N vacancy with a charge of +3, which took another form in the wider cell). But the barrier through the defect, less the clean wall's, fell in 46 of the 47 that have one, on average by about 100% of its mean size, and in nine enough to change its sign. For three defects in PbTiO₃, at 2.25 times the area, those two changes were 27% and 87%. For six at HfO₂'s Pbca wall, at twice the area, they were 7% and 104%, and for a charged vacancy the second changed sign. At another of HfO₂'s (010) walls three bindings fell by 8 to 38%, most for a charged vacancy that had held the wall partway through a step. So barriers, and such bindings, hold only for the cell that is named. Other walls of fluorites, and the niobates, hadn't been compared so. In 16 cases VASP's bindings on the same structures differed by 4% on average. Three times as many shaken copies changed none of 15 defects in AlN, HfO₂ and PbTiO₃ by over 1 meV, but shakes can miss a lower form altogether. Only fluorites can have had such starts, and the method says if they did. ", "series": ["The 180° wall on (21-30), an IDB* with a kink every 2½ cells, whose step moves those kinks, in ZnO, on its own relaxed lattice, with a defect at (0.333, 0.667, 0) of the non-polar parent's cell, in a supercell of 216 sites, changing the defect"], "lab_check": "No measured barrier or binding energy was found, nor any directly measured wall energy, so those are unchecked. The main method met five of six marks on walls' structure and gap, which were set beforehand. At GaN's (10-10) wall one domain's Ga layers lie 7.5 pm along c from the other's N layers, against a measured 8 ± 1 (7% less), and the wall expands by 4.7 pm, against 0 ± 4, which is the miss (1.7% of the planes' spacing; Labat et al., doi:10.1021/acsnano.5b03857). That plane is lower than (11-20), as is seen. The gap there is unchanged within 0.4%, where luminescence suggests a fall of 0.55% (arXiv:1607.04036). That met its mark only barely, so small changes of a gap shouldn't be trusted. In GaN with 31% Sc, the steps between facing columns are 2% larger for the metals, and 15% smaller for N, than those imaged in a film that its authors modelled at that share (arXiv:2312.08645).", "frame": "The wall lies in the xy plane, with the domain A above it and B below, and a step moves it upwards, so that B grows. From the non-polar parent, A's cations are shifted against its anions towards +x, and B's towards −x, and at a 90° wall both towards +z as well. A row is a line of atoms along x.", "meanings": "The binding energy is how far the lowest of the wall's places lies below the defect deep in the domain that it prefers. It's about zero or negative for a defect that repels the wall. The highest climb is the largest rise from any place to a later one as the wall passes, where steps beyond those calculated are taken to have the clean barrier.", "binding_energy_eV": {"r²SCAN+rVV10": 0.083, "r²SCAN": 0.083, "PBEsol": 0.081, "LDA": 0.083, "HSE06": 0.083, "r²SCAN+rVV10 in VASP": 0.072}, "energy_deep_in_B_less_that_deep_in_A_eV": {"r²SCAN+rVV10": 0.0, "r²SCAN": -0.001, "PBEsol": -0.001, "LDA": 0.0, "HSE06": -0.002, "r²SCAN+rVV10 in VASP": 0.003}, "clean_wall's_barrier_eV": {"r²SCAN+rVV10": 0.491, "r²SCAN": 0.486, "PBEsol": 0.482, "LDA": 0.524, "HSE06": 0.486, "r²SCAN+rVV10 in VASP": 0.489}, "barrier_of_the_step_through_the_defect_upwards_and_downwards_eV": {"r²SCAN+rVV10": [0.555, 0.555], "r²SCAN": [0.554, 0.555], "PBEsol": [0.514, 0.514], "LDA": [0.547, 0.547], "HSE06": [0.566, 0.567], "r²SCAN+rVV10 in VASP": [0.551, 0.551]}, "highest_climb_to_pass_the_defect_upwards_and_downwards_eV": {"r²SCAN+rVV10": [0.574, 0.628], "r²SCAN": [0.57, 0.625], "PBEsol": [0.563, 0.578], "LDA": [0.607, 0.616], "HSE06": [0.573, 0.634], "r²SCAN+rVV10 in VASP": [0.571, 0.625]}, "agreement": "The methods agree on the sign of the defect's binding energy to the wall, and span 2% of the largest value. The methods agree on the sign of the barrier of the step through the defect, as the mean of its two directions, less the clean wall's, and span 72% of the largest value. The methods agree on the sign of the highest climb to pass the defect, in the harder direction, less the clean wall's barrier, and span 39% of the largest value.", "as_the_wall_passes": {"states": ["defect deep in A", "wall 3.5 Å below the defect", "top of band 1", "wall 2.5 Å below the defect", "top of band 2", "wall 1.4 Å below the defect", "top of band 3", "wall 0.3 Å below the defect", "top of band 4", "wall 0.7 Å above the defect", "top of band 5", "wall 1.8 Å above the defect", "top of band 6", "wall 2.8 Å above the defect", "top of band 7", "wall 3.9 Å above the defect", "defect deep in B"], "energies_eV": {"r²SCAN+rVV10": [0.0, 0.021, 0.475, -0.025, 0.423, 0.043, 0.498, -0.009, 0.545, -0.01, 0.374, -0.083, 0.416, -0.038, 0.464, 0.009, 0.0], "r²SCAN": [0.0, 0.02, 0.471, -0.025, 0.42, 0.039, 0.49, -0.013, 0.542, -0.013, 0.369, -0.084, 0.411, -0.038, 0.459, 0.008, -0.001], "PBEsol": [0.0, 0.018, 0.463, -0.025, 0.416, 0.033, 0.478, -0.017, 0.497, -0.018, 0.367, -0.082, 0.406, -0.037, 0.452, 0.007, -0.001], "LDA": [0.0, 0.02, 0.503, -0.025, 0.453, 0.038, 0.522, -0.014, 0.533, -0.014, 0.404, -0.083, 0.446, -0.037, 0.493, 0.009, 0.0], "HSE06": [0.0, 0.02, 0.476, -0.024, 0.426, 0.036, 0.49, -0.018, 0.549, -0.018, 0.372, -0.085, 0.412, -0.039, 0.461, 0.007, -0.002], "r²SCAN+rVV10 in VASP": [0.0, 0.026, 0.483, -0.017, 0.435, 0.055, 0.513, 0.003, 0.554, 0.002, 0.391, -0.072, 0.433, -0.028, 0.475, 0.016, 0.003]}}, "in_r²SCAN+rVV10": {"clean_wall_energy_mJ_per_m2": 209, "single_domain": {"lattice_Å": {"a": 3.226, "c": 5.195}, "change_of_polarisation_as_the_wall_passes_by_Berry_phases_µC_per_cm2": 170.3}, "deep_in_A": {"Ga in place of Zn": {"distances_to_the_nearest_counter_ions_Å": [1.86, 1.86, 1.86, 1.87, 3.2], "Bader_charge": 1.91}, "furthest_move_of_a_host_atom": "O, by 0.13 Å"}, "deep_in_B": {"Ga in place of Zn": {"distances_to_the_nearest_counter_ions_Å": [1.86, 1.86, 1.86, 1.87, 3.2], "Bader_charge": 1.91}, "furthest_move_of_a_host_atom": "O, by 0.12 Å"}, "at_the_lowest_of_the_wall's_places": {"Ga in place of Zn": {"distances_to_the_nearest_counter_ions_Å": [1.85, 1.85, 1.87, 1.87, 3.21], "Bader_charge": 1.91}, "furthest_move_of_a_host_atom": "O, by 0.11 Å"}}, "from_the_last_filled_level_to_the_first_empty_one_on_the_k-mesh_deep_in_A_deep_in_B_and_at_the_lowest_place_eV": {"about": "The charged sheet bends the bands across this cell, which can narrow these by 1 eV or more, and in a squat cell its images can widen them. So they're neither the crystal's gap nor a lone defect's level.", "r²SCAN+rVV10": [1.82, 1.82, 1.79], "HSE06": [2.99, 2.99, 2.96], "with_the_walls_and_no_defect": {"r²SCAN+rVV10": 2.1, "HSE06": 3.34}}, "structure_in_r²SCAN+rVV10": {"about": "The atoms within 3.9 Å of the defect at the lowest of the wall's places, in Å from it.", "atoms": ["Ga 0.000 0.000 0.000", "O 0.576 1.730 0.305", "O 0.581 -1.158 1.322", "O 0.586 -0.591 -1.671", "O -1.871 -0.014 -0.012", "Zn -2.580 1.826 0.301", "Zn -2.575 -1.259 1.395", "Zn 0.041 -3.034 1.021", "O 3.207 -0.018 -0.012", "Zn 2.610 -0.628 -1.785", "Zn 0.000 3.049 -1.085", "Zn -2.617 -0.636 -1.803", "Zn 2.676 1.817 0.314", "Zn -0.005 0.617 -3.199", "Zn -0.008 -2.470 -2.131", "Zn 2.680 -1.245 1.400", "Zn 0.652 2.444 2.202", "Zn 0.654 -0.601 3.283", "O 0.047 1.213 3.562", "O -1.976 -3.046 1.015", "O -1.964 3.033 -1.079", "O -1.967 0.596 -3.163", "O 0.631 2.429 -2.821", "O -1.968 -2.450 -2.116", "O 0.635 -3.676 -0.712"]}, "run_times": ["r²SCAN+rVV10 relaxation of the unit cell in our DFT code, with starts or steps proposed by the learned potential PET-MAD, and its Berry phases (4 atoms): 22 s on 8 vCPUs (AMD EPYC).", "r²SCAN+rVV10 relaxations and elastic bands of a clean wall in our DFT code, with starts or steps proposed by the learned potential PET-MAD (108 atoms): 1,025 s on 8 vCPUs (AMD EPYC).", "r²SCAN+rVV10 single points in our DFT code, with a search for lower electronic states (108 atoms): 145 s on 8 vCPUs (AMD EPYC).", "r²SCAN+rVV10 relaxations and elastic bands of the clean wall in the defect's cell, in our DFT code, with starts or steps proposed by the learned potential PET-MAD (216 atoms): 2,469 s on 32 vCPUs (AMD EPYC).", "r²SCAN+rVV10 relaxations of the defect with the wall at one place, in our DFT code, with starts or steps proposed by the learned potential PET-MAD, 10 runs (216 atoms): 129 to 1,472 s each on 16 vCPUs (AMD EPYC, Intel Xeon).", "r²SCAN+rVV10 relaxations in our DFT code, where the defect's forms at the wall's places differed, from each other's: 6 s on 16 vCPUs (AMD EPYC).", "r²SCAN+rVV10 elastic bands of one step of the wall, in our DFT code, with starts or steps proposed by the learned potential PET-MAD, 7 runs (216 atoms): 847 to 2,834 s each on 16 vCPUs (AMD EPYC, Intel Xeon, Intel Xeon 6975P-C).", "r²SCAN+rVV10 single points in our DFT code, with a search for lower electronic states, 2 runs (216 atoms): 410 to 1,360 s each on 16 vCPUs (AMD EPYC, Intel Xeon).", "r²SCAN relaxation of the unit cell in our DFT code, with starts or steps proposed by the learned potential PET-MAD, and its Berry phases (4 atoms): 23 s on 8 vCPUs (AMD EPYC).", "r²SCAN single points in our DFT code, with a search for lower electronic states, 2 runs (216 atoms): 437 to 2,706 s each on 16 vCPUs (AMD EPYC, Intel Xeon).", "PBEsol relaxation of the unit cell in our DFT code, with starts or steps proposed by the learned potential PET-MAD, and its Berry phases (4 atoms): 19 s on 8 vCPUs (AMD EPYC).", "PBEsol single points in our DFT code, with a search for lower electronic states, 2 runs (216 atoms): 432 to 1,259 s each on 16 vCPUs (AMD EPYC, Intel Xeon).", "LDA relaxation of the unit cell in our DFT code, with starts or steps proposed by the learned potential PET-MAD, and its Berry phases (4 atoms): 22 s on 8 vCPUs (AMD EPYC).", "LDA single points in our DFT code, with a search for lower electronic states, 2 runs (216 atoms): 385 to 984 s each on 16 vCPUs (AMD EPYC, Intel Xeon).", "HSE06 relaxation of the unit cell in our DFT code, with starts or steps proposed by the learned potential PET-MAD (4 atoms): 25 s on 8 vCPUs (AMD EPYC).", "HSE06 single points in our DFT code, with a search for lower electronic states, 2 runs (216 atoms): 5,694 to 12,491 s each on 32 vCPUs (AMD EPYC, Intel Xeon)."]}